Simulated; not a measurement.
{"property": "binding of a point defect to a dislocation", "host": "Si", "host_structure": "diamond-cubic", "dislocation": "30° Shockley partial", "burgers_vector": "1/6⟨112⟩, 2.22 Å long", "line": "⟨110⟩", "glide_plane": "{111}", "form": "glide set, with its core atoms paired along the line", "defect": "Au in place of Si", "series": ["Substitutes for Si, and its vacancy, at the 30° Shockley partial in Si, by defect", "Au in place of Si at the dislocations of Si, by dislocation", "Substitutional Au at the 30° Shockley partial in diamond-cubic elements, by host"], "definition": "The defect's energy in the perfect crystal less that at its best place found at the core, each over the same cell without it, so that a positive value means attraction. The defect is defined by the atoms added and removed, and may take any shape. The main value has the Fermi level at the middle of each method's own gap, and on each side the charge that HSE06 makes stable there, among those found. The cores' own bands keep their filling.", "cell": "A periodic cell of 576 atoms, 15.4 Å long along the line, has two straight dislocations of opposite sign, joined by a ribbon of intrinsic stacking fault. Each lies 18 Å from the nearest other, and the cell was strained to cancel its mean stress, except along the line. One dislocation takes the defect.", "method": "Plane-wave PAW DFT in our DFT code, at 0 K, with no vibrations or spin–orbit coupling. Every run has a cutoff of 330 eV (the middle of its fade, and below the program's default for many elements) and Gaussian smearing of 0.01 eV. r²SCAN relaxed the structures, at its own lattice. The values in HSE06 and a dielectric-dependent r²SCAN hybrid (8.5% exact exchange, which is 1/ε∞ in r²SCAN) are single points on those. Each supercell's energy follows our DFT code's search for lower electronic states, magnetic ones included. The reference is a perfect supercell of 576 atoms with the same length along the line. Forces are under 0.02 eV/Å, at the k-point (¼, ¼, ¼). Charged cells have Kumagai and Oba's correction, with r²SCAN's static permittivity (a mean of 11.7), and the two cells are aligned by the potential at the atoms farthest from the cores. A charge counts only where our own test finds its carriers bound to the defect, and not spread through the cell or along a core. A carrier that only a hybrid's own relaxation would trap is missed.", "search": "At the core the learned potential PET-MAD made 79 relaxations, from unlike sites and from random leaps. At each charge of the main search another learned potential relaxed 59 starts. DFT relaxed 13 structures: the lowest of those and some sites picked for their strain or bonding, and at other charges its own lowest and some with a bond opened. The perfect crystal was searched likewise, with 11 in DFT.", "known_errors": "This kind of calculation missed its small check against measurements. In Si, r²SCAN binds neutral O 44% and neutral B 90% more strongly than measured, and neutral Au 53% more weakly, though measurements average over sites. A weaker check of sites, mostly against images of nitride alloys, passed with 9 of 10: in eight cases in GaN, AlN and diamond (four from one experiment) r²SCAN puts the solute on the observed side of the core, as its size alone would, and in GaN it picks the dislocation that gathers more Al, but not the one that gathers more Mg. Binding energies in other hosts, and the charge levels, are unchecked. In 15 repeats, a cell with 1.8 times the atoms changed r²SCAN's binding by 0.025 eV (3%) on average, and by up to 0.08 eV (20%) for a charged dopant in GaAs. In 5, a longer line changed it by 0.016 eV (1%) on average. In 29 random cases, two searches from different seeds, one twice as wide and neither with exchanges of atoms, gave main values within 0.05 eV in 25. For a vacancy and an interstitial in SiC they differed by 0.6 and 0.7 eV (19 and 66%). In 6 cases the energy at some charge differed by over 0.1 eV, so the other charges and the levels are less sure. On 67 bindings in 14 semiconductors, r²SCAN in VASP differed by 0.024 eV (2%) on average, and at most by 0.18 eV (43%), for Cu in InP. That leaves out five in which VASP ended in another spin state, and those in which it gave no value. In 58 tests of r²SCAN, PBEsol and RPBE on small cells, these settings gave forces within 0.5% of those at 600 eV with the default cores.", "doubts": ["Some of these results are doubtful; see the notes after them."], "charge": {"at_the_core": -1, "in_the_perfect_crystal": 0}, "binding_energy_eV": {"r²SCAN": 1.4, "HSE06": 1.52, "dielectric-dependent r²SCAN hybrid": 1.44}, "agreement": "All find attraction. They span 0.12 eV, or 8% of their mean size.", "second_code": {"about": "r²SCAN single points on the same structures and k-points, in VASP at 520 eV with its own PAW files and from the same starting moments, with the charge 0 on both sides.", "binding_eV": {"VASP": 1.28, "our DFT code": 1.28}}, "by_charge": {"+3": {"r²SCAN at the core": "leaves holes in a band", "r²SCAN in the perfect crystal": "4 Si at 2.43–2.44 Å, 0.0 μB, and metastable, as freeing carriers to a band gains 0.34 eV"}, "+2": {"r²SCAN at the core": "not calculated", "r²SCAN in the perfect crystal": "4 Si at 2.43–2.44 Å, 1.0 μB, and metastable, as freeing carriers to a band gains 0.12 eV"}, "+1": {"r²SCAN at the core": "4 Si at 2.43–2.46 Å, 0.0 μB, but not stable while the clean core is neutral, so the core itself may hold these carriers", "r²SCAN in the perfect crystal": "4 Si at 2.42 Å, 0.0 μB"}, "0": {"r²SCAN at the core": "4 Si at 2.42–2.44 Å, 1.0 μB", "r²SCAN in the perfect crystal": "4 Si at 2.42 Å, 3.0 μB", "binding_eV": {"r²SCAN": 1.28, "HSE06": 1.38}}, "−1": {"r²SCAN at the core": "4 Si at 2.40–2.42 Å, 0.0 μB", "r²SCAN in the perfect crystal": "4 Si at 2.39 Å, 0.0 μB", "binding_eV": {"r²SCAN": 1.51, "HSE06": 1.61}}, "−2": {"r²SCAN at the core": "not calculated", "r²SCAN in the perfect crystal": "4 Si at 2.37 Å, 1.0 μB, and metastable, as freeing carriers to a band gains 0.17 eV"}}, "charge_levels": {"about": "Transitions between the charges that count, in eV above the perfect crystal's valence edge, so with no shallow, hydrogen-like ones. HSE06 has only the charges that r²SCAN makes stable in or near its gap, at the core or in the crystal. The core's are given only within the window in which the clean core stays neutral, as judged by the clean array's bands and by opening a bond to trap two carriers.", "r²SCAN": {"crystal's_gap": 0.77, "in_the_perfect_crystal": {"+1/0": 0.14, "0/−1": 0.5}, "window": [0.14, 0.73], "at_the_core": {"0/−1": 0.27}, "binding_eV_with_the_Fermi_level_at_the_window's_ends": [1.28, 1.51]}, "HSE06": {"crystal's_gap": 1.15, "in_the_perfect_crystal": {"+1/0": 0.26, "0/−1": 0.67}, "window": [0.16, 1.11], "at_the_core": {"0/−1": 0.44}, "binding_eV_with_the_Fermi_level_at_the_window's_ends": [1.28, 1.61]}}, "by_place": {"about": "r²SCAN's binding at each unlike place that it relaxed, with the charge −1 there and in the perfect crystal.", "columns": ["x from the core's middle (Å)", "y", "the clean site's volume (% over the crystal's)", "nearest atoms", "binding (eV)"], "rows": [[2.0, -0.2, 8.2, "4 Si at 2.40–2.42 Å", 1.51], [-1.9, -0.1, 8.3, "4 Si at 2.40–2.42 Å", 1.38], [0.0, 0.8, 1.1, "4 Si at 2.37–2.47 Å", 0.79], [-1.1, 3.8, -5.0, "4 Si at 2.36–2.40 Å", 0.11], [-9.5, -8.8, 0.1, "4 Si at 2.39 Å", 0.01, "between the dislocations"]]}, "structures_in_r²SCAN": {"about": "Of the main states. Atoms are given in Å from the guest, with z along the line, and at the core y normal to {111}. The crystal's nearest neighbours are 2.36 Å apart. A Löwdin charge depends on its basis, and suits only a comparison of the two places.", "clean_core": {"period_ang": 7.7, "in_7.70_ang_of_line": {"rings_of_3_4_5_or_7_atoms": {"5": 3}, "atoms_without_their_four_usual_neighbours": {}}, "shortest_and_longest_bonds_ang": {"Si–Si": [2.31, 2.46]}, "least_and_greatest_bond_angle_deg": [90, 126]}, "at_the_core": {"ang_from_the_core's_middle": 2.0, "side": "level with its middle", "clean_site's_Voronoi_volume_percent_over_the_crystal's": 8.2, "clean_site's_neighbours": {"Si": 4}, "electron's_potential_energy_at_the_clean_site_over_the_far_atoms'_eV": -0.14, "nearest_atoms": "4 Si at 2.40–2.42 Å", "ang_off_its_site": 0.03, "host_atoms_that_moved_over_0.3_bonds": 0, "Lowdin_charge_e": 0.71, "moment_added_to_the_cell_muB": 0.0, "charge_correction_eV": 0.07, "atoms": ["Au 0.00 0.00 0.00", "Si -0.36 -2.28 -0.66", "Si 1.26 0.70 -1.93", "Si -1.91 0.89 1.17", "Si 1.23 0.98 1.84", "Si 0.85 -3.04 1.32", "Si -1.89 3.16 0.41", "Si 0.16 0.06 3.74", "Si 3.37 0.04 1.70", "Si 1.36 3.10 -1.79", "Si 0.22 -0.02 -3.94", "Si 0.30 3.98 0.15", "Si -0.20 -2.27 3.30", "Si 3.44 -0.01 -2.14", "Si -3.99 0.01 0.70", "Si 0.88 -3.15 -2.45", "Si -2.56 -3.10 -0.90", "Si 1.40 3.28 2.08", "Si 3.13 -2.32 1.48", "Si -1.93 1.03 3.56"]}, "in_the_perfect_crystal": {"nearest_atoms": "4 Si at 2.42 Å", "ang_off_its_site": 0.0, "host_atoms_that_moved_over_0.3_bonds": 0, "Lowdin_charge_e": 0.69, "moment_added_to_the_cell_muB": 3.0, "guest's_Hirshfeld_moment_muB": 0.56, "relaxation_volume_from_the_cell's_pressure_ang3": 3.2, "atoms": ["Au 0.00 0.00 0.00", "Si 1.14 -0.81 1.97", "Si 0.00 2.42 0.00", "Si 1.14 -0.81 -1.98", "Si -2.28 -0.81 0.00", "Si 0.00 0.00 3.85", "Si 0.00 0.00 -3.86", "Si -1.11 3.15 1.93", "Si 2.23 3.15 0.00", "Si -3.34 0.00 1.93", "Si 3.34 0.00 -1.93", "Si 3.34 0.00 1.93", "Si -2.23 -3.15 0.00", "Si 1.12 -3.15 1.93", "Si -1.11 3.15 -1.93", "Si -3.34 0.00 -1.93", "Si 1.12 -3.15 -1.93"]}}, "notes_on_the_results": {"doubts": ["Neutral Au's strongest r²SCAN binding at the two partials' lowest forms is 53% below the measured 2.7 eV."]}, "run_times": ["r²SCAN relaxation of the host alone in the dipole's cell, with a search for lower electronic states, in our DFT code (576 atoms): 293 s on 32 vCPUs (AMD EPYC).", "a search of a defect's sites and shapes, with the learned potential PET-MAD, 2 runs (576 atoms): 183 to 194 s each on 16 vCPUs (AMD EPYC, Intel Xeon).", "r²SCAN relaxation of the defect in the dipole's cell, with a search for lower electronic states, in our DFT code, 11 runs (576 atoms): 495 to 937 s each on 32 vCPUs (AMD EPYC).", "relaxations with a learned potential, and not DFT, 10 runs (576 atoms): 6 to 20 s each on one shared H100.", "r²SCAN relaxation of the defect in the dipole's cell, with a search for lower electronic states, in our DFT code, 2 runs (576 atoms): 37 to 43 s each on one H100.", "HSE06 single point of the defect in the dipole's cell, with a search for lower electronic states, in our DFT code, 3 runs (576 atoms): 49 to 52 s each on one H200.", "HSE06 single point of the host alone in the dipole's cell, with a search for lower electronic states, in our DFT code (576 atoms): 46 s on one H100.", "r²SCAN relaxation of carriers that the clean core traps, in the dipole's cell, with a search for lower electronic states, in our DFT code, 2 runs (576 atoms): 335 to 360 s each on 32 vCPUs (AMD EPYC).", "dielectric-dependent r²SCAN hybrid single point of the defect in the dipole's cell, with a search for lower electronic states, in our DFT code (576 atoms): 63 s on one H200.", "dielectric-dependent r²SCAN hybrid single point of the host alone in the dipole's cell, with a search for lower electronic states, in our DFT code (576 atoms): 57 s on one H200.", "r²SCAN relaxation of the host alone in the perfect supercell, with a search for lower electronic states, in our DFT code (576 atoms): 321 s on 32 vCPUs (AMD EPYC).", "r²SCAN relaxation of the defect in the perfect supercell, with a search for lower electronic states, in our DFT code, 9 runs (576 atoms): 715 to 1,424 s each on 32 vCPUs (AMD EPYC).", "r²SCAN relaxation of the defect in the perfect supercell, with a search for lower electronic states, in our DFT code, 2 runs (576 atoms): 53 to 56 s each on one H100.", "HSE06 single point of the defect in the perfect supercell, with a search for lower electronic states, in our DFT code, 3 runs (576 atoms): 54 to 78 s each on one H100.", "HSE06 single point of the host alone in the perfect supercell, with a search for lower electronic states, in our DFT code (576 atoms): 47 s on one H100.", "HSE06 single point of the defect in the perfect supercell, with a search for lower electronic states, in our DFT code, 3 runs (576 atoms): 53 to 64 s each on one H200.", "dielectric-dependent r²SCAN hybrid single point of the defect in the perfect supercell, with a search for lower electronic states, in our DFT code (576 atoms): 96 s on one H200.", "dielectric-dependent r²SCAN hybrid single point of the host alone in the perfect supercell, with a search for lower electronic states, in our DFT code (576 atoms): 56 s on one H200."]}